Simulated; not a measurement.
{"formula": "RbCd(SCN)3", "space_group": "P2_1/c", "property": "Bader charges", "method": {"name": "r²SCAN, with Bader's analysis of the density", "program": "our DFT code", "known_error": "In our tests on over 100 crystals, our DFT code's and VASP's mean charges of an element differed by 0.01 e in the median, and by about 0.3 e at most, in perchlorates, where our DFT code's match a calculation with all the electrons."}, "notes": ["Sites are numbered by element in the order of the structure's list, and are given only where an element's atoms differ by 0.05 e or more.", "A Bader charge is not an oxidation state: in a salt it's usually smaller, and in an alloy it also counts how the atoms share the space.", "Our own script averages the atoms' charges, and gives any maximum of the density on a bond between two like atoms of a non-metal or metalloid to those atoms.", "The remaining notes are on the crystal's structure and ground state.", "The gap in r²SCAN is typically 20 to 30% too narrow, by our tests."], "values": {"mean_charges_e": {"Rb": 0.89, "Cd": 1.25, "C": 0.56, "N": -1.41, "S": 0.14}, "charges_of_unlike_sites_e": {"Cd1": 1.31, "Cd2": 1.19}, "mean_basin_volumes_Å3": {"Rb": 29.7, "Cd": 15.7, "C": 11.3, "N": 20.0, "S": 30.7}}, "structure": {"cell": {"a": 5.72, "b": 13.397, "c": 13.663, "beta": 111.79}, "sites": [["Rb", "4e", 0.0953, 0.2126, 0.2138], ["Cd", "2a", 0, 0, 0], ["Cd", "2d", 0.5, 0, 0.5], ["C", "4e", 0.0685, 0.5956, 0.0905], ["C", "4e", 0.356, 0.5536, 0.7437], ["C", "4e", 0.4914, 0.6278, 0.4918], ["N", "4e", 0.1058, 0.0567, 0.3999], ["N", "4e", 0.2651, 0.4973, 0.6742], ["N", "4e", 0.284, 0.5977, 0.46], ["S", "4e", 0.2233, 0.1729, 0.9666], ["S", "4e", 0.3063, 0.6541, 0.0785], ["S", "4e", 0.4823, 0.6313, 0.8413]], "relaxed_in": "r²SCAN", "starting_structure": "a measured one from the Crystallography Open Database"}, "ground_state": {"method": "r²SCAN", "program": "our DFT code", "energy_above_hull_meV_per_atom": 202, "magnetic_order": "none"}, "notes_on_the_results": {"notes": ["The basins leave out 5% of the cell, where the density is under 0.001 electrons per bohr³."]}, "run_times": {"this_property": ["Our DFT code, r²SCAN single point with Bader charges (44 atoms, 40 k-points): 36 s on 16 vCPUs (AMD EPYC)."]}}